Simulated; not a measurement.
{"formula": "UZr3N4", "space_group": "P2/c", "property": "Bader charges", "method": {"name": "r²SCAN, with Bader's analysis of the density", "program": "our DFT code", "known_error": "In our tests on over 100 crystals, our DFT code's and VASP's mean charges of an element differed by 0.01 e in the median, and by about 0.3 e at most, in perchlorates, where our DFT code's match a calculation with all the electrons."}, "notes": ["Sites are numbered by element in the order of the structure's list, and are given only where an element's atoms differ by 0.05 e or more.", "A Bader charge is not an oxidation state: in a salt it's usually smaller, and in an alloy it also counts how the atoms share the space.", "Our own script averages the atoms' charges, and gives any maximum of the density on a bond between two like atoms of a non-metal or metalloid to those atoms.", "Electrons between the atoms, as in an electride, count as an atom's unless the density has a maximum there.", "The values leave out spin–orbit coupling.", "The remaining notes are on the crystal's structure and ground state.", "A partly filled 5f shell has several states in r²SCAN, and a calculation can end in one that is up to 0.1 eV per atom above the lowest, with another gap and another ranking of the magnetic orders. In our tests, r²SCAN's volumes for metals with moments on uranium ran from 4% too small to 7% too large. In our tests against measurement, r²SCAN bound U₂N₃ too strongly, by 0.12 to 0.15 eV per atom, though it had UN's formation energy right.", "DFT can miss strong correlation in the 5f bands of uranium, so the real states at the Fermi level may be quite different.", "r²SCAN can give a metal moments that are too large, or that the real one lacks, and can choose the wrong order."], "caution": "The crystal's structure or ground state is in some doubt; see the notes after the results.", "values": {"mean_charges_e": {"U": 1.81, "Zr": 1.94, "N": -1.91}, "charges_of_unlike_sites_e": {"Zr1": 1.89, "Zr2": 1.99, "Zr3": 1.95}, "mean_basin_volumes_Å3": {"U": 16.6, "Zr": 11.8, "N": 12.3}}, "structure": {"cell": {"a": 5.747, "b": 6.571, "c": 5.687, "beta": 109.29}, "sites": [["U", "2e", 0, 0.1255, 0.25], ["Zr", "2e", 0, 0.6261, 0.25], ["Zr", "2f", 0.5, 0.3784, 0.25], ["Zr", "2f", 0.5, 0.8727, 0.25], ["N", "4g", 0.2534, 0.3765, 0.5009], ["N", "4g", 0.2613, 0.1298, 0.0027]], "relaxed_in": "r²SCAN", "starting_structure": "a calculated one from the Alexandria database"}, "ground_state": {"method": "r²SCAN", "program": "our DFT code", "energy_above_hull_meV_per_atom": 38, "magnetic_order": "antiferromagnetic", "kind_of_order_is_decided_in_this_method": false}, "notes_on_the_results": {"notes": ["The remaining notes are on the crystal's structure and ground state.", "The ground state's moments on uranium are the spins alone, without the orbital moments that spin–orbit coupling brings. The real moments on uranium, and their order, may be quite different, and in many such metals they vanish.", "The magnetic order is undecided, since the lowest states are too close to rank with confidence."]}, "run_times": {"this_property": ["Our DFT code, r²SCAN single point with Bader charges (32 atoms, 240 k-points, spin-polarised): 13 min on 16 vCPUs (Intel Xeon)."]}}